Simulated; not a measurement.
{"formula": "Rb3U2NpS6", "space_group": "C2/m", "property": "Mössbauer parameters", "of": {"nucleus": "237Np"}, "method": {"name": "r²SCAN+rVV10", "program": "dft", "known_error": "In our tests its isomer shifts missed 6 measured ones by 6 mm/s on average, of a range of 92."}, "notes": ["The parameters are for atoms at rest. They are calculated with harder PAW data than usual. Velocities are for the γ ray of 59.54 keV. The coupling is eQVzz, for the ground level's tabulated quadrupole moment Q of +3886 mb (Stone, IAEA, INDC(NDS)-0833, 2021).", "The isomer shift is against NpAl₂, from the density at the nucleus by a straight line that is fitted to the measured shifts of 6 sites. So few sites, of which only one is in a metal, make the known error itself unsure. The one of Np(VI) was missed by 16 mm/s when it was left out of the fit. We haven't compared this nucleus's calculated couplings with measured ones.", "Spin–orbit coupling is left out, which can move the gradients at and beside U and Np. In our tests it moved some heavy elements' by next to nothing, and Bi's in Bi₂Se₃ by over half.", "The gradients are those of the magnetic state, whose order, uneven filling of the orbitals or slight distortion can give a site a gradient or an asymmetry that the structure's symmetry forbids.", "The remaining notes are on the crystal's structure and ground state.", "A partly filled 5f shell has several states in r²SCAN, and a calculation can end in one that is up to 0.1 eV per atom above the lowest, with another gap and another ranking of the magnetic orders.", "The ground state's moments on uranium and neptunium are the spins alone, without the orbital moments that spin–orbit coupling brings. The real moments on uranium and neptunium, and their order, may be quite different, or they may vanish.", "r²SCAN puts the filled 5f levels of uranium and neptunium too high and the empty ones too low, which can close a gap, and then makes its magnetic order unreliable.", "r²SCAN+rVV10 can give a metal moments that are too large, or that the real one lacks, and can choose the wrong order."], "caution": "The crystal's structure or ground state is in some doubt; see the notes after the results.", "values": {"sites": {"Np": {"isomer_shift_mm_per_s": 23, "quadrupole_coupling_mm_per_s": null}}}, "structure": {"cell": {"a": 7.175, "b": 12.427, "c": 8.018, "beta": 107.35}, "sites": [["Rb", "2a", 0, 0, 0], ["Rb", "4g", 0, 0.3336, 0], ["U", "4h", 0, 0.1667, 0.5], ["Np", "2d", 0, 0.5, 0.5], ["S", "4i", 0.2327, 0, 0.6988], ["S", "8j", 0.2331, 0.3332, 0.6989]], "relaxed_in": "r²SCAN+rVV10", "starting_structure": "a calculated one from the Alexandria database"}, "ground_state": {"method": "r²SCAN+rVV10", "program": "dft", "energy_above_hull_meV_per_atom": 0, "magnetic_order": "ferromagnetic", "kind_of_order_is_decided_in_this_method": false}, "notes_on_the_results": {"notes": ["At Np the calculation gives a quadrupole coupling eQVzz of +24.81 mm/s, from Vzz = +12.7 at 56° to its shortest bond (to S) and η = 0.09, with Vzz in 10²¹ V/m².", "No quadrupole coupling is given as a value, since the f shell may be partly filled, and this calculation can't be relied on for which of its orbitals are filled.", "No hyperfine field is given, since at Np it usually comes mostly from the 5f electrons' orbital moment, which needs spin–orbit coupling.", "The remaining notes are on the crystal's structure and ground state.", "The magnetic order is undecided, since the lowest states are too close to rank with confidence.", "The ground state's bands, in r²SCAN+rVV10, touch or overlap only slightly, and that functional can close a real gap.", "Spin–orbit coupling takes the ground state's density of states at the Fermi level from 0.11 to 0.18 per eV per atom."]}, "run_times": {"this_property": ["r²SCAN+rVV10 single point with electric field gradients, 2 runs (12 atoms, spin-polarised, 800 eV cutoff): 15 min (294 k-points) and 23 min (525 k-points) on 16 vCPUs (Intel Xeon)."]}}